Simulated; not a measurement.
{"formula": "Rb2Zn(SO4)2·6H2O", "space_group": "P2_1/c", "property": "spin–orbit splittings at the band edges", "method": {"name": "r²SCAN with spin–orbit coupling", "program": "dft", "known_error": "In our tests on 11 semiconductors with no atom heavier than tellurium, r²SCAN's split-off energies were typically 5% under the measured ones (in Carrier and Wei, arXiv:cond-mat/0403409), while its gaps are usually too narrow, and its spin splittings have had only one test against measurement (Sakano et al., arXiv:1205.3005)."}, "notes": ["The bands, and so the gap, were made self-consistent with spin–orbit coupling, with no atom moved.", "The crystal has an inversion, which with time reversal keeps every level twofold, so no band's spins are split.", "Coordinates of k are in the reciprocal axes of the conventional cell.", "The remaining notes are on the crystal's structure and ground state.", "The gap in r²SCAN is typically 20 to 30% too narrow, by our tests."], "values": {"r²SCAN_gap_without_the_coupling_eV": 5.61, "r²SCAN_gap_with_the_coupling_eV": 5.6, "valence_top_at": "zone-boundary point k = (0.5, 0, 0)", "conduction_bottom_at": "Γ", "valence_spin_splitting_meV": 0, "valence_spin_splitting_coefficient_α_eV_Å": 0, "conduction_spin_splitting_meV": 0, "conduction_spin_splitting_coefficient_α_eV_Å": 0}, "structure": {"cell": {"a": 6.25, "b": 12.374, "c": 9.124, "beta": 105.74}, "sites": [["Rb", "4e", 0.3481, 0.151, 0.6313], ["Zn", "2a", 0, 0, 0], ["H", "4e", 0.0101, 0.6871, 0.6492], ["H", "4e", 0.0741, 0.5977, 0.7752], ["H", "4e", 0.0887, 0.1269, 0.245], ["H", "4e", 0.3187, 0.0939, 0.2143], ["H", "4e", 0.3211, 0.6428, 0.5266], ["H", "4e", 0.338, 0.559, 0.4028], ["S", "4e", 0.2705, 0.6377, 0.0968], ["O", "4e", 0.0236, 0.1126, 0.8273], ["O", "4e", 0.0571, 0.6752, 0.1221], ["O", "4e", 0.1637, 0.1144, 0.1652], ["O", "4e", 0.2286, 0.5719, 0.9568], ["O", "4e", 0.2987, 0.5658, 0.4994], ["O", "4e", 0.3932, 0.5703, 0.2278], ["O", "4e", 0.4105, 0.7325, 0.0855]], "relaxed_in": "r²SCAN", "starting_structure": "a measured one from the Crystallography Open Database"}, "ground_state": {"method": "r²SCAN", "program": "dft", "energy_above_hull_meV_per_atom": 0, "magnetic_order": "none"}, "notes_on_the_results": {"notes": ["Without the coupling, neither edge is a threefold level that lies clear of the other bands, so no split-off energy is given."]}, "run_times": {"this_property": ["r²SCAN+SOC single point with band energies (62 atoms, 12 k-points, with a search for the band edges over many further k-points): 40 s on 16 vCPUs (AMD EPYC)."]}}